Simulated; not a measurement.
{"formula": "CaTa2O(P4O13)(P2O7)", "space_group": "C2/m", "property": "point defect", "of": {"defect": "Cl on O's site", "site": ["O", "4i", 0.2779, 0, 0.4601]}, "method": {"name": "r²SCAN supercell at one k-point, searched from several starting structures in PBEsol, relaxed in VASP, given its energies by single points in our DFT code, corrected for its size, and set against HSE06's band edges", "program": "VASP 6.6.1 for the supercells' structures, with our DFT code for their energies, our DFT code for the band edges and the permittivity, and pydefect 0.10.1 for the correction", "known_error": "Twenty donors' levels were 0.15 eV from measured ones on average, but the seven deeper than 0.1 eV were 0.4 off and the worst 1.4; formation energies were 0.5 eV off for Schottky and Frenkel pairs, nearly all in halides, and a like calculation of neutral oxygen vacancies was 0.8 eV off. All those tests but the oxygen vacancies' had VASP's energies for the supercells, and not our DFT code's. The cells weren't relaxed again in our DFT code, which would usually change the energies only slightly. A capture's relaxation and emission peak are more sensitive to that."}, "notes": ["Charges from +1 to −1 were calculated, in a supercell of 120 atoms whose images lie 10.6 Å apart. There, at one mean-value k-point, away from Γ, VASP relaxed eleven defect structures with PBEsol, and then, with r²SCAN, the best at each charge that the defect held. A relaxation stops, often at its first step in the second functional, once it is predicted to gain under 4 meV more in the first or 8 meV in the second, and that gain is counted. One that runs out of steps may have up to 50 meV left. The size correction (after Kumagai and Oba) uses a static permittivity of 6.7 to 7.9 by axis. Of three sites it is on the one that is lowest at a charge of +1, by 1.92 and 1.92 eV in PBEsol. Its other charges were started only there, and on another site its levels may differ. Of the 13 sites that O has, only three were calculated.", "Only the nearest neighbours are listed, so longer bonds may be left out. In such a compound of Ta, HSE06's gap may be too wide as well as too narrow, and the levels' depths err with it. The edges' error also passes into the formation energies of charged states, and of those with a shallow or localised carrier.", "The remaining notes are on the crystal's structure and ground state.", "In a wide-gap oxide of Ti, V, Nb, Ta, Mo or W, the gap in r²SCAN is typically 0 to 15% below the measured edge of absorption, by our tests."], "caution": "Some of these results are doubtful; see the notes after them.", "structure": {"cell": {"a": 13.312, "b": 10.642, "c": 12.413, "beta": 96.08}, "sites": [["Ca", "4i", 0.2248, 0, 0.6334], ["Ta", "4g", 0, 0.2444, 0], ["Ta", "4i", 0.2867, 0, 0.3209], ["P", "4i", 0.1403, 0, 0.9088], ["P", "4i", 0.3434, 0, 0.043], ["P", "8j", 0.0597, 0.2644, 0.6027], ["P", "8j", 0.1108, 0.2399, 0.267], ["O", "4h", 0, 0.3321, 0.5], ["O", "4i", 0.1265, 0, 0.7896], ["O", "4i", 0.2595, 0, 0.9428], ["O", "4i", 0.2779, 0, 0.4601], ["O", "4i", 0.2974, 0, 0.1463], ["O", "8j", 0.0245, 0.1956, 0.3385], ["O", "8j", 0.0573, 0.2386, 0.1497], ["O", "8j", 0.0943, 0.3815, 0.9722], ["O", "8j", 0.0988, 0.1161, 0.9647], ["O", "8j", 0.1014, 0.3701, 0.6764], ["O", "8j", 0.1306, 0.1702, 0.5689], ["O", "8j", 0.1518, 0.364, 0.2991], ["O", "8j", 0.185, 0.1312, 0.2774]], "relaxed_in": "r²SCAN", "starting_structure": "a guess, made by putting other elements into another crystal's structure, and relaxing or resizing it with learned potentials"}, "values": {"host_band_gap_eV": 4.82, "stable_charges": [1, 0], "further_charges_may_be_stable": true, "transition_levels": [{"charges": "+1/0", "above_valence_band_eV": 3.66, "below_conduction_band_eV": 1.16, "kind": "electron localised at the defect"}], "formation_energy_with_fermi_level_at_valence_band_top_eV": {"+1": -3.3, "0": 0.36}, "formation_energy_with_fermi_level_in_mid_gap_eV": -0.89, "growth_for_these_energies": {"favours_the_defect": "most", "chemical_potentials_from_elements_at_0_K_eV": {"Cl": -1.2, "O": -3.06}, "in_equilibrium_with": ["Cl₂ gas at 1000 K and 1 bar", "elemental P", "solid TaO(PO₄) from the Materials Project", "solid CaP₂O₆"]}, "unpaired_electrons": {"+1": 0, "0": 1}, "capture_of_a_carrier": {"charge_before": 0, "captures": "hole", "zero_phonon_line_eV": 3.66, "relaxation_energy_eV": 0.96, "mean_phonon_energy_meV": 109, "huang_rhys_factor": 8.8, "classical_barrier_to_nonradiative_capture_eV": 1.9, "emission_peak_if_radiative_eV": 2.7, "emission_width_at_300_K_eV": 0.77}}, "ground_state": {"method": "r²SCAN", "program": "our DFT code", "energy_above_hull_meV_per_atom": 0, "magnetic_order": "none"}, "notes_on_the_results": {"notes": ["Aligned by the mean electrostatic potential, HSE06's valence-band top lies 0.81 eV below r²SCAN's, and its conduction-band bottom 0.31 eV above r²SCAN's, whose gap is 3.70 eV with the supercell's settings. These values leave out spin–orbit coupling, which narrows the ground state's gap by 0.04 eV. Unless it is said below, a deep level stays put while those edges move, so its depth changes by that edge's shift.", "The formation energies and levels are from single points in our DFT code with r²SCAN, at the same k-point, on the structures that VASP relaxed: the perfect cell's and the defect's at a charge of +1, and also as the trapped electron distorts it. The elements' energies are our DFT code's too, as the chemical potentials are. The structures, the spins, the orbitals that decide which states count and the relaxation that follows a capture are VASP's. So are r²SCAN's own gap and band edges above, and the energy by which the perfect crystal traps a carrier, which therefore compares only roughly with the energies here.", "At the level (+1/0) the electron is localised on a single Ta (one with 1 Cl and 5 O neighbours). Its energy is taken from the orbital that it fills, in the distorted cell with that orbital empty, since r²SCAN would spread it out, and moves with the conduction-band bottom from r²SCAN to HSE06. It isn't known whether the defect can turn negative, since no starting structure put a second electron into the first one's distortion.", "At a charge of +1, it has 1 Ta at 2.33 Å and 1 Ca at 2.67 Å, where O had 1 Ta at 1.74 Å and 1 Ca at 2.33 Å, and lies 0.4 Å off the site. At a charge of 0 the defect has the localised electron. 81% of its orbital is on one Ta. The Ta's 5 bonds to O, of 1.94 to 2.00 Å, lengthen by between 0.03 and 0.11 Å, and its bond to Cl, of 2.33 Å, hardly changes.", "At a charge of 0 the defect can capture a hole from the valence-band top, which frees 3.66 eV. The atoms then move, by 2.3 amu^½ Å in mass-weighted distance, and give 0.96 eV to phonons, so the emission peaks at 2.70 eV. Of that relaxation, 0.37 eV is the correction for the cell's size, mostly for the ions' polarisation beyond it. The motion and its forces are only those within the cell. By the forces that set off that motion, the phonons' mean energy is 109 meV, and so the Huang–Rhys factor is 8.8. That makes the band 0.76 eV wide at half its height in the cold, and 0.77 eV at 300 K. The two states' parabolas cross 1.9 eV up, which is the classical barrier to capture without light. Any error in HSE06's gap passes into these energies. Stiff modes rule the phonons' mean energy, so the Huang–Rhys factor is a lower bound. The hole is taken from its band's edge, though by this method it first traps itself in this crystal, by 1.19 eV, which would lower the zero-phonon line by as much. In our tests in GaN, this method's emission peaks were 0.15 to 0.9 eV too low.", "At a charge of −1 the extra electrons spread widely from each of the search's usual starting structures that settled in PBEsol, whose conduction band lies too low. So three distorted starting structures were relaxed again at a k-point where that band lies 0.33 eV higher. None gave a settled structure with those electrons localised in the gap. A DX centre isn't ruled out.", "By this method an electron also traps itself in the perfect crystal, by 0.63 eV, so no more than the rest of its depth binds it to the defect.", "Cl₂ and O₂ are taken as no richer than at 1000 K and 1 bar, and all else is at 0 K. With the Fermi level less than 3.30 eV above the valence-band top its energy is below zero, so it would form until it had pushed the Fermi level back. The supercell's shape and volume were held, and the strain around this Cl reaches its images, so the formation energies may be too high or too low."]}, "run_times": {"this_property": ["Our DFT code, r²SCAN single point (60 atoms, 16 k-points): 8 s on 16 vCPUs (AMD EPYC).", "Our DFT code, HSE06 single point with band energies (60 atoms, 9 k-points, bands at 1 k-point): 4.2 min on 32 vCPUs (Intel Xeon).", "Our DFT code, r²SCAN single point with band energies (60 atoms, 30 k-points, bands at 4 k-points): 17 s on 16 vCPUs (AMD EPYC).", "Our DFT code, r²SCAN DFPT Γ-point phonons, permittivity and Born charges with their ground state (60 atoms, 16 k-points, further k-points of its own for the field's response): 7.6 min on 16 vCPUs (Intel Xeon).", "pydefect, finite-size charge corrections, 14 runs: 2 to 5 s each on 4 vCPUs, summing to 37 s.", "Our DFT code, r²SCAN single point, 3 runs (120 atoms, 1 k-point): from 22 s to 91 s (charged cell) on 4 vCPUs (Intel Xeon), summing to 3.4 min.", "Our DFT code, r²SCAN single point with band energies (60 atoms, 30 k-points, bands at 12 k-points): 5.7 min on 4 vCPUs (Intel Xeon).", "Its runs, timed or not, include those on the perfect crystal, and any on an element, but not those behind its hull of competing phases."]}}